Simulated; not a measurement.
{"formula": "CaAlTaO5", "space_group": "P2_1/c", "property": "spin–orbit splittings at the band edges", "method": {"name": "r²SCAN with spin–orbit coupling", "program": "dft", "known_error": "In our tests on 11 semiconductors with no atom heavier than tellurium, r²SCAN's split-off energies were typically 5% under the measured ones (in Carrier and Wei, arXiv:cond-mat/0403409), while its gaps are usually too narrow, and its spin splittings have had only one test against measurement (Sakano et al., arXiv:1205.3005)."}, "notes": ["The bands, and so the gap, were made self-consistent with spin–orbit coupling, with no atom moved.", "The crystal has an inversion, which with time reversal keeps every level twofold, so no band's spins are split.", "Coordinates of k are in the reciprocal axes of the conventional cell.", "The remaining notes are on the crystal's structure and ground state.", "In a wide-gap oxide of Ti, V, Nb, Ta, Mo or W, the gap in r²SCAN is typically 0 to 15% below the measured edge of absorption, by our tests."], "values": {"r²SCAN_gap_without_the_coupling_eV": 4.49, "r²SCAN_gap_with_the_coupling_eV": 4.43, "valence_top_at": "near k = (0.33, 0, −0.15)", "conduction_bottom_at": "Γ", "valence_spin_splitting_meV": 0, "valence_spin_splitting_coefficient_α_eV_Å": 0, "conduction_spin_splitting_meV": 0, "conduction_spin_splitting_coefficient_α_eV_Å": 0}, "structure": {"cell": {"a": 6.72, "b": 8.938, "c": 7.65, "beta": 118.71}, "sites": [["Ca", "4e", 0.2484, 0.1675, 0.7486], ["Al", "4e", 0.2503, 0.6835, 0.25], ["Ta", "2a", 0, 0, 0], ["Ta", "2d", 0.5, 0, 0.5], ["O", "4e", 0.0092, 0.7039, 0.6127], ["O", "4e", 0.2209, 0.558, 0.4121], ["O", "4e", 0.2503, 0.0744, 0.2498], ["O", "4e", 0.2781, 0.5582, 0.0867], ["O", "4e", 0.4911, 0.7038, 0.8871]], "relaxed_in": "r²SCAN", "starting_structure": "a calculated one from the Materials Project"}, "ground_state": {"method": "r²SCAN", "program": "dft", "energy_above_hull_meV_per_atom": 7, "magnetic_order": "none"}, "notes_on_the_results": {"notes": ["Without the coupling, neither edge is a threefold level that lies clear of the other bands, so no split-off energy is given.", "The remaining notes are on the crystal's structure and ground state.", "The crystal's structure is within 0.1 Å of space group C2/c."]}, "run_times": {"this_property": ["r²SCAN+SOC single point with band energies (32 atoms, 24 k-points, with a search for the band edges over many further k-points): 26 s on 16 vCPUs (AMD EPYC)."]}}